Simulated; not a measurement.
{"formula": "Mg2SbSe", "space_group": "R-3m", "property": "Bader charges", "method": {"name": "r²SCAN, with Bader's analysis of the density", "program": "our DFT code", "known_error": "In our tests on over 100 crystals, our DFT code's and VASP's mean charges of an element differed by 0.01 e in the median, and by about 0.3 e at most, in perchlorates, where our DFT code's match a calculation with all the electrons."}, "notes": ["A Bader charge is not an oxidation state: in a salt it's usually smaller, and in an alloy it also counts how the atoms share the space.", "Our own script averages the atoms' charges, and gives any maximum of the density on a bond between two like atoms of a non-metal or metalloid to those atoms.", "Electrons between the atoms, as in an electride, count as an atom's unless the density has a maximum there.", "The values leave out spin–orbit coupling."], "values": {"mean_charges_e": {"Mg": 1.63, "Sb": -1.53, "Se": -1.73}, "mean_basin_volumes_Å3": {"Mg": 6.5, "Sb": 42.7, "Se": 35.7}}, "structure": {"cell": {"a": 3.845, "c": 21.431}, "sites": [["Mg", "6c", 0, 0, 0.2402], ["Sb", "3a", 0, 0, 0], ["Se", "3b", 0, 0, 0.5]], "relaxed_in": "r²SCAN", "starting_structure": "a calculated one from the Alexandria database"}, "ground_state": {"method": "r²SCAN", "program": "our DFT code", "energy_above_hull_meV_per_atom": 109, "magnetic_order": "none"}, "run_times": {"this_property": ["Our DFT code, r²SCAN single point with Bader charges (4 atoms, 2,916 k-points): 31 s on 4 vCPUs (Intel Xeon)."]}}